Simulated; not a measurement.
{"formula": "Ti4GeSi3", "space_group": "P2_1/m", "property": "shifts of the vibrations at Γ with pressure", "method": {"name": "harmonic modes at Γ, from force constants by perturbation theory in r²SCAN, in cells with 2% less and more volume, with the shape and atoms relaxed", "program": "The DFT code, with our own scripts for the modes and their slopes", "known_error": "In our only test on a metal, Sb, the slope was nearly twice the measured one, while in 14 insulators without moments, half of 62 measured slopes, all under 10 cm⁻¹ per GPa, were met within 0.4."}, "notes": ["A Grüneisen parameter is −d ln ν/d ln V, and a slope is that times the frequency over the bulk modulus, both at zero pressure and 0 K.", "In our tests, two codes' Grüneisen parameters differed by up to 0.15 for lines above 170 cm⁻¹, and mostly by up to 0.4 for those from 90 to 150, and none under 90 was compared. For a line near 90 cm⁻¹ that pressure softens fast, they were −5.9 and −4.4.", "The cell's angles change too, so the axes' changes needn't add up to the volume's.", "The k-points can move a metal's low modes far: in our tests a denser mesh raised one by half in one metal, and made a large imaginary one real in another."], "caution": "Some of these results are doubtful; see the notes after them.", "structure": {"cell": {"a": 5.018, "b": 3.649, "c": 13.133, "beta": 90.07}, "sites": [["Ti", "2e", 0.1252, 0.25, 0.0842], ["Ti", "2e", 0.1288, 0.25, 0.5871], ["Ti", "2e", 0.3662, 0.25, 0.8399], ["Ti", "2e", 0.3715, 0.25, 0.3413], ["Ge", "2e", 0.847, 0.25, 0.7737], ["Si", "2e", 0.6423, 0.25, 0.0223], ["Si", "2e", 0.6446, 0.25, 0.5214], ["Si", "2e", 0.8465, 0.25, 0.2735]], "relaxed_in": "r²SCAN", "starting_structure": "an ordered model of a disordered alloy, made by putting other elements into a structure from the Materials Project or the Crystallography Open Database and relaxing it with the learned potential PET-OMat"}, "values": {"highest_mode_slope_cm-1_per_GPa": 4.8, "highest_mode_gruneisen_parameter": 1.55, "least_gruneisen_parameter_of_modes_from_50_cm-1": 1.2, "modes": [{"frequency_cm-1": 96, "symmetry": "Ag", "allowed_in": "Raman", "gruneisen_parameter": 1.2, "slope_cm-1_per_GPa": 0.8, "kinetic_energy_and_motion": "Ge 46%, Ti 41%"}, {"frequency_cm-1": 110, "symmetry": "Bu", "allowed_in": "infrared", "gruneisen_parameter": 1.2, "slope_cm-1_per_GPa": 0.9, "kinetic_energy_and_motion": "Ti 62%, Si 38%"}, {"frequency_cm-1": 127, "symmetry": "Bg", "allowed_in": "Raman", "gruneisen_parameter": 1.8, "slope_cm-1_per_GPa": 1.5, "kinetic_energy_and_motion": "Ge 48%, Ti 41%"}, {"frequency_cm-1": 140, "symmetry": "Au", "allowed_in": "infrared", "gruneisen_parameter": 2.0, "slope_cm-1_per_GPa": 1.9, "kinetic_energy_and_motion": "Ti 68%, Si 31%"}, {"frequency_cm-1": 145, "symmetry": "Ag", "allowed_in": "Raman", "gruneisen_parameter": 1.5, "slope_cm-1_per_GPa": 1.4, "kinetic_energy_and_motion": "Ge 62%, Ti 33%"}, {"frequency_cm-1": 149, "symmetry": "Bu", "allowed_in": "infrared", "gruneisen_parameter": 1.3, "slope_cm-1_per_GPa": 1.3, "kinetic_energy_and_motion": "Ti 46%, Ge 32%, Si 22%"}, {"frequency_cm-1": 160, "symmetry": "Bu", "allowed_in": "infrared", "gruneisen_parameter": 1.6, "slope_cm-1_per_GPa": 1.7, "kinetic_energy_and_motion": "Ti 66%, Si 31%"}, {"frequency_cm-1": 171, "symmetry": "Ag", "allowed_in": "Raman", "gruneisen_parameter": 1.51, "slope_cm-1_per_GPa": 1.7, "kinetic_energy_and_motion": "Ti 67%, Si 27%"}, {"frequency_cm-1": 182, "symmetry": "Bg", "allowed_in": "Raman", "gruneisen_parameter": 1.88, "slope_cm-1_per_GPa": 2.3, "kinetic_energy_and_motion": "Ti 80%"}, {"frequency_cm-1": 187, "symmetry": "Bu", "allowed_in": "infrared", "gruneisen_parameter": 1.48, "slope_cm-1_per_GPa": 1.9, "kinetic_energy_and_motion": "Ge 49%, Ti 32%, Si 19%"}, {"frequency_cm-1": 197, "symmetry": "Ag", "allowed_in": "Raman", "gruneisen_parameter": 1.58, "slope_cm-1_per_GPa": 2.1, "kinetic_energy_and_motion": "Ti 72%, Si 15%"}, {"frequency_cm-1": 200, "symmetry": "Au", "allowed_in": "infrared", "gruneisen_parameter": 1.68, "slope_cm-1_per_GPa": 2.2, "kinetic_energy_and_motion": "Ti 54%, Ge 39%"}, {"frequency_cm-1": 208, "symmetry": "Bu", "allowed_in": "infrared", "gruneisen_parameter": 1.65, "slope_cm-1_per_GPa": 2.3, "kinetic_energy_and_motion": "Ti 74%, Si 15%"}, {"frequency_cm-1": 219, "symmetry": "Bg", "allowed_in": "Raman", "gruneisen_parameter": 1.9, "slope_cm-1_per_GPa": 2.8, "kinetic_energy_and_motion": "Ti 91%"}, {"frequency_cm-1": 219, "symmetry": "Ag", "allowed_in": "Raman", "gruneisen_parameter": 1.75, "slope_cm-1_per_GPa": 2.6, "kinetic_energy_and_motion": "Ti 80%, Si 17%"}, {"frequency_cm-1": 232, "symmetry": "Ag", "allowed_in": "Raman", "gruneisen_parameter": 1.69, "slope_cm-1_per_GPa": 2.6, "kinetic_energy_and_motion": "Ti 79%"}, {"frequency_cm-1": 238, "symmetry": "Au", "allowed_in": "infrared", "gruneisen_parameter": 1.98, "slope_cm-1_per_GPa": 3.2, "kinetic_energy_and_motion": "Ti 98%"}, {"frequency_cm-1": 240, "symmetry": "Bg", "allowed_in": "Raman", "gruneisen_parameter": 1.99, "slope_cm-1_per_GPa": 3.2, "kinetic_energy_and_motion": "Ti 100%"}, {"frequency_cm-1": 242, "symmetry": "Ag", "allowed_in": "Raman", "gruneisen_parameter": 1.58, "slope_cm-1_per_GPa": 2.6, "kinetic_energy_and_motion": "Ti 75%, Si 24%"}, {"frequency_cm-1": 249, "symmetry": "Au", "allowed_in": "infrared", "gruneisen_parameter": 1.73, "slope_cm-1_per_GPa": 2.9, "kinetic_energy_and_motion": "Ti 44%, Si 29%, Ge 27%"}, {"frequency_cm-1": 251, "symmetry": "Bu", "allowed_in": "infrared", "gruneisen_parameter": 1.6, "slope_cm-1_per_GPa": 2.7, "kinetic_energy_and_motion": "Ti 88%"}, {"frequency_cm-1": 263, "symmetry": "Ag", "allowed_in": "Raman", "gruneisen_parameter": 1.86, "slope_cm-1_per_GPa": 3.3, "kinetic_energy_and_motion": "Ti 89%"}, {"frequency_cm-1": 279, "symmetry": "Bg", "allowed_in": "Raman", "gruneisen_parameter": 1.79, "slope_cm-1_per_GPa": 3.4, "kinetic_energy_and_motion": "Ti 59%, Ge 39%"}, {"frequency_cm-1": 280, "symmetry": "Bu", "allowed_in": "infrared", "gruneisen_parameter": 1.7, "slope_cm-1_per_GPa": 3.2, "kinetic_energy_and_motion": "Ti 64%, Ge 23%"}, {"frequency_cm-1": 290, "symmetry": "Ag", "allowed_in": "Raman", "gruneisen_parameter": 1.65, "slope_cm-1_per_GPa": 3.2, "kinetic_energy_and_motion": "Ti 54%, Ge 30%, Si 16%"}, {"frequency_cm-1": 295, "symmetry": "Ag", "allowed_in": "Raman", "gruneisen_parameter": 1.77, "slope_cm-1_per_GPa": 3.5, "kinetic_energy_and_motion": "Ti 73%, Ge 23%"}, {"frequency_cm-1": 298, "symmetry": "Bu", "allowed_in": "infrared", "gruneisen_parameter": 1.68, "slope_cm-1_per_GPa": 3.4, "kinetic_energy_and_motion": "Ti 65%, Ge 32%"}, {"frequency_cm-1": 340, "symmetry": "Bu", "allowed_in": "infrared", "gruneisen_parameter": 1.56, "slope_cm-1_per_GPa": 3.6, "kinetic_energy_and_motion": "Si 67%, Ti 33%"}, {"frequency_cm-1": 346, "symmetry": "Au", "allowed_in": "infrared", "gruneisen_parameter": 1.59, "slope_cm-1_per_GPa": 3.7, "kinetic_energy_and_motion": "Si 65%, Ti 29%"}, {"frequency_cm-1": 348, "symmetry": "Ag", "allowed_in": "Raman", "gruneisen_parameter": 1.42, "slope_cm-1_per_GPa": 3.3, "kinetic_energy_and_motion": "Si 71%, Ti 29%"}, {"frequency_cm-1": 349, "symmetry": "Bu", "allowed_in": "infrared", "gruneisen_parameter": 1.58, "slope_cm-1_per_GPa": 3.7, "kinetic_energy_and_motion": "Si 66%, Ti 34%"}, {"frequency_cm-1": 351, "symmetry": "Au", "allowed_in": "infrared", "gruneisen_parameter": 1.58, "slope_cm-1_per_GPa": 3.7, "kinetic_energy_and_motion": "Si 66%, Ti 33%"}, {"frequency_cm-1": 354, "symmetry": "Ag", "allowed_in": "Raman", "gruneisen_parameter": 1.43, "slope_cm-1_per_GPa": 3.4, "kinetic_energy_and_motion": "Si 69%, Ti 30%"}, {"frequency_cm-1": 358, "symmetry": "Bu", "allowed_in": "infrared", "gruneisen_parameter": 1.52, "slope_cm-1_per_GPa": 3.6, "kinetic_energy_and_motion": "Si 64%, Ti 34%"}, {"frequency_cm-1": 362, "symmetry": "Ag", "allowed_in": "Raman", "gruneisen_parameter": 1.53, "slope_cm-1_per_GPa": 3.7, "kinetic_energy_and_motion": "Si 62%, Ti 35%"}, {"frequency_cm-1": 381, "symmetry": "Ag", "allowed_in": "Raman", "gruneisen_parameter": 1.58, "slope_cm-1_per_GPa": 4.0, "kinetic_energy_and_motion": "Si 74%, Ti 22%; stretches Ge–Si"}, {"frequency_cm-1": 381, "symmetry": "Bu", "allowed_in": "infrared", "gruneisen_parameter": 1.59, "slope_cm-1_per_GPa": 4.0, "kinetic_energy_and_motion": "Si 74%, Ti 21%; stretches Ge–Si"}, {"frequency_cm-1": 387, "symmetry": "Bg", "allowed_in": "Raman", "gruneisen_parameter": 1.69, "slope_cm-1_per_GPa": 4.4, "kinetic_energy_and_motion": "Si 83%; stretches Ge–Si"}, {"frequency_cm-1": 389, "symmetry": "Bu", "allowed_in": "infrared", "gruneisen_parameter": 1.51, "slope_cm-1_per_GPa": 4.0, "kinetic_energy_and_motion": "Si 65%, Ti 35%"}, {"frequency_cm-1": 392, "symmetry": "Bu", "allowed_in": "infrared", "gruneisen_parameter": 1.47, "slope_cm-1_per_GPa": 3.9, "kinetic_energy_and_motion": "Si 65%, Ti 35%"}, {"frequency_cm-1": 395, "symmetry": "Au", "allowed_in": "infrared", "gruneisen_parameter": 1.7, "slope_cm-1_per_GPa": 4.5, "kinetic_energy_and_motion": "Si 76%, Ti 20%; stretches Ge–Si"}, {"frequency_cm-1": 412, "symmetry": "Ag", "allowed_in": "Raman", "gruneisen_parameter": 1.52, "slope_cm-1_per_GPa": 4.2, "kinetic_energy_and_motion": "Si 90%; stretches Si–Si"}, {"frequency_cm-1": 422, "symmetry": "Ag", "allowed_in": "Raman", "gruneisen_parameter": 1.47, "slope_cm-1_per_GPa": 4.2, "kinetic_energy_and_motion": "Si 89%; stretches Si–Si"}, {"frequency_cm-1": 453, "symmetry": "Bg", "allowed_in": "Raman", "gruneisen_parameter": 1.59, "slope_cm-1_per_GPa": 4.8, "kinetic_energy_and_motion": "Si 91%; stretches Si–Si"}, {"frequency_cm-1": 458, "symmetry": "Bg", "allowed_in": "Raman", "gruneisen_parameter": 1.55, "slope_cm-1_per_GPa": 4.8, "kinetic_energy_and_motion": "Si 92%; stretches Si–Si"}], "bulk_modulus_GPa": 149, "percent_change_of_axes_for_1_percent_of_volume": {"a": 0.3, "b": 0.29, "c": 0.41}}, "ground_state": {"method": "r²SCAN", "program": "dft", "energy_above_hull_meV_per_atom": 14, "magnetic_order": "none"}, "notes_on_the_results": {"notes": ["If it's really a metal, free electrons largely hide the infrared lines.", "A separate calculation of its harmonic spectrum, by frozen waves, found no imaginary mode at its own wavevectors."]}, "run_times": {"this_property": ["r²SCAN relaxation in a fixed cell, 7 runs (16 atoms, 360 k-points): from 32 s (2 steps) to 44 s (4 steps) on 16 vCPUs (AMD EPYC), summing to 4.3 min.", "r²SCAN DFPT Γ-point phonons with their ground state, 3 runs (16 atoms, 360 k-points): 54 min to 2.4 h each on 16 vCPUs, summing to 4.4 h.", "Together these used 72 vCPU-hours."]}}